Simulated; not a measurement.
{"formula": "CsPb2F5", "space_group": "I4/mmm", "property": "refractive index and optical absorption", "method": {"name": "r²SCAN+rVV10 by independent particles, moved to HSE06's gap, without excitons, local fields, phonons or spin–orbit coupling", "program": "dft", "known_error": "In our tests on 54 crystals with direct gaps over 1.2 eV, it missed the refractive index measured below the gap by 3% on average, while Abbe numbers were about a quarter too high, and absorption near the edge was often only half the measured."}, "notes": ["Local fields would lower the index and the absorption most for light polarised perpendicular to its layers. In our tests on four layered semiconductors, that index less the one within the layers was 0.2 to 0.6 too high, so a large birefringence may be half the real one, and a small one many times too small or of the wrong sign. If p, d or f levels of Pb form a band edge, spin–orbit coupling mixes them, which can shrink the spread between polarisations.", "The onsets share the error of HSE06's gap. In our tests on ten halides of Tl or Pb, HSE06 without spin–orbit coupling missed the measured gap by 0.3 eV on average, either way.", "In our tests on five halides of Tl or Pb, HSE06's gap with the coupling was 0.4 to 1.0 eV narrower than the measured one.", "Coordinates of k are in the reciprocal axes of the conventional cell.", "The remaining notes are on the crystal's structure and ground state.", "Without spin–orbit coupling, the gap in r²SCAN+rVV10 of a halide of Tl or Pb is typically about 10% too narrow.", "With spin–orbit coupling a gap in r²SCAN+rVV10 is usually too narrow, so it needn't be nearer the real one than the gap without."], "caution": "Some of these results are doubtful; see the notes after them.", "structure": {"cell": {"a": 4.701, "c": 13.461}, "sites": [["Cs", "2a", 0, 0, 0], ["Pb", "4e", 0, 0, 0.3281], ["F", "2b", 0, 0, 0.5], ["F", "8g", 0, 0.5, 0.1403]], "relaxed_in": "r²SCAN+rVV10", "starting_structure": "a calculated one from the Alexandria database"}, "values": {"refractive_index_at_long_wavelengths": 1.8, "electronic_permittivity": 3.25, "refractive_index_at_589_nm": 1.84, "refractive_index_at_589_nm_by_polarisation": {"across c": 1.86, "along c": 1.8}, "birefringence_at_long_wavelengths": 0.053, "birefringence_at_589_nm": 0.061, "abbe_number": 30, "onset_of_direct_absorption_at_1_per_μm_eV": 4.77, "onset_above_band_gap_eV": 0.0, "onset_of_direct_absorption_at_10_per_μm_eV": 5.12, "direct_absorption_at_589_nm_per_μm": 0, "efficiency_of_an_ideal_solar_cell_0.5_μm_thick_by_direct_absorption_percent": 0.0}, "ground_state": {"method": "r²SCAN+rVV10", "program": "dft", "energy_above_hull_meV_per_atom": 15, "magnetic_order": "none"}, "notes_on_the_results": {"notes": ["Every transition is moved up by 0.70 eV, which makes the least direct gap 4.77 eV, as in HSE06. That is also its band gap.", "The transition across r²SCAN+rVV10's least direct gap, at the zone-boundary point k = (0.5, 0.5, 0), is allowed: its Kane energy 2|p|²/m is 4.03 eV, as a mean over polarisations (6.0 across c and 0.00 along c).", "Some polarisation reaches 1 per μm at 4.77 eV, and at 5.66 eV all of them do, a spread of 0.89 eV. By axis, it is first reached at 4.77 eV across c and 5.66 eV along c.", "Up to 12 eV, the mean ε₂, smoothed by 0.1 eV, has peaks of 5.0 at 6.0 eV, 3.6 at 8.1 eV and 3.6 at 9.0 eV.", "Spin–orbit coupling, which is left out, narrows the least direct gap by 0.48 eV, and may move the onsets by as much."]}, "run_times": {"this_property": ["HSE06 single point with band energies (8 atoms, 32 k-points, bands at 2 k-points): 9 s on 16 vCPUs (Intel Xeon).", "r²SCAN+rVV10 single point with independent-particle optics (8 atoms, 147 k-points, 66 bands, k·p interpolation between the k-points): 38 s on 4 vCPUs (Intel Xeon).", "r²SCAN+rVV10 single point with independent-particle optics (8 atoms, 147 k-points, 1 k-point for the optics, 17 empty bands): 16 s on 4 vCPUs (Intel Xeon).", "Together these used 6.0 vCPU-minutes."]}}